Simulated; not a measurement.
{"formula": "EuSn2Br6", "space_group": "R-3m", "property": "plasma frequency and Fermi velocity", "method": {"name": "r²SCAN+rVV10", "program": "The DFT code and BoltzTraP2 26.3.1", "known_error": "In our tests on 28 metals, its plasma frequencies missed the measured ones by 13% in the median and were mostly too high, most of all in the magnets Fe and FeSn, at 1.7 and 2.6 times the measured."}, "notes": ["BoltzTraP2 interpolated the bands from 512 irreducible k-points. The sums over the Fermi surface are at 300 K, without spin–orbit coupling. The plasma frequency is Drude's, unscreened. All electrons are taken to have one mean free path λ, which isn't calculated. Correlations that make electrons heavier are left out.", "These are the figures of the magnetic order that is given, and can change much with that order.", "The remaining notes are on the crystal's structure and ground state.", "r²SCAN can make the volume of a compound of divalent Eu 5% too small."], "caution": "Some of these results are doubtful; see the notes after them.", "values": {"plasma_frequency_eV": 0.46, "rms_fermi_velocity_1e5_m_per_s": 1.36, "resistivity_times_mean_free_path_1e-16_ohm_m2": 523, "lowest_plasma_frequency_eV": 0.09, "highest_plasma_frequency_eV": 0.56, "resistivity_times_mean_free_path_along_best_axis_1e-16_ohm_m2": 357, "resistivity_times_mean_free_path_along_worst_axis_1e-16_ohm_m2": null, "spin_polarisation_of_current_percent": -9}, "structure": {"cell": {"a": 4.368, "c": 55.989}, "sites": [["Eu", "3a", 0, 0, 0], ["Sn", "6c", 0, 0, 0.4446], ["Br", "6c", 0, 0, 0.0821], ["Br", "6c", 0, 0, 0.193], ["Br", "6c", 0, 0, 0.3044]], "relaxed_in": "r²SCAN+rVV10", "starting_structure": "a calculated one, made by putting other elements into a structure from the Materials Project or the Crystallography Open Database and relaxing it with the learned potential PET-OMat"}, "ground_state": {"method": "r²SCAN+rVV10", "program": "dft", "energy_above_hull_meV_per_atom": 58, "magnetic_order": "ferromagnetic", "kind_of_order_is_decided_in_this_method": false}, "notes_on_the_results": {"notes": ["The plasma frequency is 0.56 eV in the ab plane and 0.09 along c, with a root mean square of 0.46.", "The resistivity times λ is 357 × 10⁻¹⁶ Ω m² in the ab plane and 7700 along c, with a harmonic mean of 523. A product of over 999 isn't given as a value, since it is only rough, and the k-mesh's noise can make it far too low.", "The mean plasma frequency is 0.31 eV for the majority spin and 0.34 eV for the minority spin, which add in squares. In these sums the two spins have 0.13 and 0.02 states per eV and atom, with root-mean-square velocities of 0.98 and 2.99 × 10⁵ m/s. With one relaxation time, the current's spin polarisation is 9%, in favour of the minority spin.", "A plasma frequency under 0.2 eV may be mostly the k-mesh's noise.", "r²SCAN+rVV10 puts europium's filled 4f states too high, so the real crystal may be a semiconductor, with no Fermi surface.", "In this method it has few carriers, whose number rests on a slight overlap of the bands, so these figures are only rough.", "The remaining notes are on the crystal's structure and ground state.", "The magnetic order is undecided, since the lowest states are too close to rank with confidence.", "r²SCAN puts europium's filled 4f states too high, which often closes a gap, and then makes its magnetic order unreliable. In that functional the crystal's electrons nearly fill whole bands, so the real one may well be a semiconductor.", "Spin–orbit coupling takes the ground state's density of states at the Fermi level from 0.19 to 0.07 per eV per atom.", "r²SCAN+rVV10 can choose the wrong magnetic order in a metal."]}, "run_times": {"this_property": ["r²SCAN+rVV10 single point with band energies, 7 runs (9 atoms, 338 k-points, spin-polarised): from 20 s (bands at 72 k-points) to 1.8 min (bands at 320 k-points) on 16 vCPUs (Intel Xeon), summing to 6.2 min.", "BoltzTraP2, band interpolation and Boltzmann transport, 4 runs (9 atoms, 11 bands): from 4 s (32 irreducible k-points) to 5 s (196 irreducible k-points) on 4 vCPUs (AMD EPYC), summing to 17 s.", "Together these used 1.7 vCPU-hours."]}}